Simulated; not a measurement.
{"formula": "Pt5Cu3", "space_group": "P1", "property": "orbital make-up of the electronic states", "method": {"name": "r²SCAN, with Löwdin's projections of the states", "program": "our DFT code", "known_error": "In our tests on 61 crystals, our DFT code and VASP agreed within 0.05 eV on a centre and 1 point on a share nine times in ten, but another choice of orbitals often changes a share by 10 to 60% of itself, and typically moves a centre by 0.1 eV, or by 0.3 for an early metal's d and 0.7 for a metal's p."}, "notes": ["Our DFT code projects the states on free atoms' orbitals, made orthogonal by Löwdin's method, and our own script averages over energy, so counts and shares are approximate.", "A shell's centre is the mean energy of the middle 80% of its filled states, over all its element's atoms, and its marks are the means around their 10% and 90% points. Its count includes its share of the bonds, so a formally empty shell has one too.", "Energies are from the Fermi level, and states are counted down to −12 eV. A shell may have gaps between its marks, so its centre is a mean and needn't be a level. Weight in a distant band can pull a mark far out, and the centre too.", "Densities of states are of both spins, and are converged to about 5%, except beside narrow peaks and in dips. Those at the Fermi level are averaged over about 0.1 eV, so beside a steep edge they take in its tail.", "The rest of the states lies in shells that aren't named, such as most elements' outer s, or in no orbital, as between the atoms. Most metals' empty p shells aren't projected on, so their neighbours' counts and shares take in part of that weight.", "These states are calculated without spin–orbit coupling, which would split Pt 5d."], "caution": "The crystal's structure or ground state is in some doubt; see the notes after the results.", "values": {"filled_shells": {"Pt 5d": {"electrons_per_atom": 9.0, "centre_eV": -3.38, "lower_mark_eV": -5.9, "upper_mark_eV": -0.7}, "Cu 3d": {"electrons_per_atom": 9.7, "centre_eV": -2.36, "lower_mark_eV": -4.1, "upper_mark_eV": -1.0}}, "states_at_the_fermi_level_per_eV_per_atom": 0.88, "mean_states_per_eV_per_atom_in_ranges_from_the_fermi_level": {"−1.5 to 0 eV": 1.41, "−0.3 to 0 eV": 0.88, "0 to 0.3 eV": 0.7, "0 to 1.5 eV": 0.4}, "shares_at_the_fermi_level_percent": {"Pt 5d": 79, "Cu 3d": 12, "the rest": 10}, "states_at_the_fermi_level_per_eV_per_atom_of_its_element": {"Pt 5d": 1.11, "Cu 3d": 0.28}}, "structure": {"cell": {"a": 4.691, "b": 4.687, "c": 5.412, "alpha": 73.32, "beta": 89.89, "gamma": 80.47}, "sites": [["Pt", "1a", 0, 0, 0], ["Pt", "1a", 0.0026, 0.9962, 0.5054], ["Pt", "1a", 0.2594, 0.5004, 0.8655], ["Pt", "1a", 0.5022, 0.9974, 0.26], ["Pt", "1a", 0.7517, 0.5014, 0.1319], ["Cu", "1a", 0.2559, 0.4949, 0.3806], ["Cu", "1a", 0.5024, 0.0013, 0.7504], ["Cu", "1a", 0.7506, 0.4981, 0.6284]], "relaxed_in": "r²SCAN", "starting_structure": "a calculated one from the Alexandria database"}, "ground_state": {"method": "r²SCAN", "program": "our DFT code", "energy_above_hull_meV_per_atom": 38, "magnetic_order": "none"}, "notes_on_the_results": {"notes": ["Within 1.5 eV of the Fermi level the density of states, per eV and atom and averaged over about 0.1 eV, is highest (1.76) at the lower end of that range. Within 1.5 eV of the Fermi level it is lowest (0.27) at the upper end of that range.", "The remaining notes are on the crystal's structure and ground state.", "Another structure of this formula, one from Alexandria in space group R-3m, lies 36 meV per atom below the crystal."]}, "run_times": {"this_property": ["Our DFT code, r²SCAN single point with density of states (8 atoms, 448 k-points, 2,730-point k-mesh for the density of states): 2.6 min on 16 vCPUs (Intel Xeon)."]}}